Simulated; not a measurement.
{"series": "WOI2* → WOI* + I*, on the clean faces of conductors", "what_changes": "the face", "about": "These values are gathered from the members' own records, and the series may have further members that aren't given here. A pair of members is compared in the methods that have both. The methods disagree on it if two put it in opposite orders, each by more than any stated margin, and it's otherwise too close to tell if one is within that margin. Signs are counted likewise. A percentage is null where the mean size is within the margin. Agreement between methods doesn't show that they're right.", "quantities": [{"quantity": "the reaction's energy, in eV", "methods_and_checks": ["Plane-wave PAW DFT. rev-vdW-DF2 made the structures and vibrations, from starts that learned potentials proposed, and r²SCAN+rVV10, optB88-vdW and RPBE are single points on those structures. optB88-vdW is close kin to rev-vdW-DF2, so their agreement shows little, and RPBE has no dispersion, so it binds large fragments too weakly. A star marks what is adsorbed. Each fragment is alone in its cell on a clean face, where a film that grows is crowded and rough. Energies are electronic, with no zero-point energy unless they say so. Against 9 binding energies of H, O and small molecules on Ru, Rh and Ir, derived from measurements, the mean absolute error was 0.33 eV (29% of the mean size) in rev-vdW-DF2, 0.49 (43%) in r²SCAN+rVV10, 0.33 (29%) in optB88-vdW and 0.29 (25%) in RPBE. In rev-vdW-DF2, all of them were too strong. RPBE's error is mostly that of NH₃ and two alkanes, which it binds too weakly or not at all. In rev-vdW-DF2, 7 differences between them of over 0.2 eV (0.61 on average) were 25% off, and 100% had the right sign. So rev-vdW-DF2 missed our pass mark (0.2 eV and 25%, with differences under 50% off and 85% right in sign). Trends between faces are barely tested. No measured case had a halogen, a precursor or a large ligand, or was on Mo or a compound. In all 26 whole reactions that were checked against tabulated enthalpies (of metal halides, carbonyls and RuO₄), all four methods put the way from the gaseous precursor to the film too far uphill, by a mean 1.6 to 1.9 eV a molecule (47% to 57% of the mean size). Their spread doesn't show this error, and how it's shared among the steps is unknown."], "members": [{"member": "W(110)", "rev-vdW-DF2": -0.68, "r²SCAN+rVV10": -0.77, "optB88-vdW": -0.68, "RPBE": -0.79}, {"member": "tetragonal WSi₂(112)", "note": "WOI2* moves an atom of the slab by 0.93 Å, so it doesn't simply lie on the face as that was cut.", "rev-vdW-DF2": -0.59, "r²SCAN+rVV10": -0.73, "optB88-vdW": -0.58, "RPBE": -0.96}], "agreement": {"margin": 0.05, "all methods but RPBE": {"on_each_member's_sign": {"agree": 2, "disagree": 0}, "on_each_pair's_order": {"agree": 0, "disagree": 0, "too_close_to_tell": 1}}, "all methods": {"on_each_member's_sign": {"agree": 2, "disagree": 0}, "on_each_pair's_order": {"agree": 0, "disagree": 1}}, "r²SCAN+rVV10 against rev-vdW-DF2": {"on_each_member's_sign": {"agree": 2, "disagree": 0}, "on_each_pair's_order": {"agree": 0, "disagree": 0, "too_close_to_tell": 1}, "mean_difference": -0.115, "mean_absolute_difference_as_percent_of_the_mean_size": 18.1, "mean_absolute_difference_in_changes_between_members_as_percent_of_their_mean_size": 55.6}, "optB88-vdW against rev-vdW-DF2": {"on_each_member's_sign": {"agree": 2, "disagree": 0}, "on_each_pair's_order": {"agree": 1, "disagree": 0}, "mean_difference": 0.005, "mean_absolute_difference_as_percent_of_the_mean_size": 0.8, "mean_absolute_difference_in_changes_between_members_as_percent_of_their_mean_size": 11.1}, "RPBE against rev-vdW-DF2": {"on_each_member's_sign": {"agree": 2, "disagree": 0}, "on_each_pair's_order": {"agree": 0, "disagree": 1}, "mean_difference": -0.24, "mean_absolute_difference_as_percent_of_the_mean_size": 37.8, "mean_absolute_difference_in_changes_between_members_as_percent_of_their_mean_size": 288.9}}}, {"quantity": "the barrier, as the rise from the reactants to the highest of them, the top and the products, in eV", "methods_and_checks": ["Plane-wave PAW DFT. rev-vdW-DF2 made the structures and vibrations, from starts that learned potentials proposed, and r²SCAN+rVV10, optB88-vdW and RPBE are single points on those structures. optB88-vdW is close kin to rev-vdW-DF2, so their agreement shows little, and RPBE has no dispersion, so it binds large fragments too weakly. A star marks what is adsorbed. Each fragment is alone in its cell on a clean face, where a film that grows is crowded and rough. Energies are electronic, with no zero-point energy unless they say so. Against 15 barriers of small molecules on Ru, Rh, Ir and NiAl, derived from measurements (three are those of functionals that match molecular beams, one of them RPBE), the mean absolute error was 0.41 eV (46% of the mean size) in rev-vdW-DF2, 0.50 (55%) in r²SCAN+rVV10, 0.35 (39%) in optB88-vdW and 0.16 (18%) in RPBE. On average rev-vdW-DF2 put the 7 from the gas 0.56 eV (77%) too low, the 5 splittings on the surface 0.29 eV (31%) too low and the 3 recombinations 0.28 eV (22%) too high. In rev-vdW-DF2, 29 differences between them of over 0.2 eV (0.87 on average) were 58% off, and 86% had the right sign. So rev-vdW-DF2 missed our pass mark (0.2 eV and 25%, with differences under 50% off and 85% right in sign). RPBE met it. Trends between faces are barely tested. No measured case had a halogen, a precursor or a large ligand, or was on Mo or a silicide. In all 26 whole reactions that were checked against tabulated enthalpies (of metal halides, carbonyls and RuO₄), all four methods put the way from the gaseous precursor to the film too far uphill, by a mean 1.6 to 1.9 eV a molecule (47% to 57% of the mean size). Their spread doesn't show this error, and how it's shared among the steps is unknown."]}]}